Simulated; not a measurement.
{"formula": "Ag3F", "space_group": "Pmm2", "property": "plasma frequency and Fermi velocity", "method": {"name": "r²SCAN", "program": "The DFT code and BoltzTraP2 26.3.1", "known_error": "In our tests on 28 metals, its plasma frequencies missed the measured ones by 13% in the median and were mostly too high, most of all in the magnets Fe and FeSn, at 1.7 and 2.6 times the measured."}, "notes": ["BoltzTraP2 interpolated the bands from 516 irreducible k-points. The sums over the Fermi surface are at 300 K, without spin–orbit coupling. The plasma frequency is Drude's, unscreened. All electrons are taken to have one mean free path λ, which isn't calculated. Correlations that make electrons heavier are left out."], "structure": {"cell": {"a": 2.838, "b": 2.881, "c": 7.85}, "sites": [["Ag", "1a", 0, 0, 0], ["Ag", "1b", 0, 0.5, 0.3035], ["Ag", "1c", 0.5, 0, 0.5648], ["F", "1d", 0.5, 0.5, 0.8091]], "relaxed_in": "r²SCAN", "starting_structure": "a calculated one from the Alexandria database"}, "values": {"plasma_frequency_eV": 5.67, "rms_fermi_velocity_1e5_m_per_s": 10.8, "resistivity_times_mean_free_path_1e-16_ohm_m2": 17.1, "lowest_plasma_frequency_eV": 2.31, "highest_plasma_frequency_eV": 6.9, "resistivity_times_mean_free_path_along_best_axis_1e-16_ohm_m2": 11.9, "resistivity_times_mean_free_path_along_worst_axis_1e-16_ohm_m2": 83.9}, "ground_state": {"method": "r²SCAN", "program": "dft", "energy_above_hull_meV_per_atom": 87, "magnetic_order": "none"}, "notes_on_the_results": {"notes": ["The plasma frequency is 6.90 eV along a, 6.58 along b and 2.31 along c, with a root mean square of 5.67. On their own k-mesh, these sums have 0.17 states per eV and atom at the Fermi level.", "The resistivity times λ is 11.9 × 10⁻¹⁶ Ω m² along b, 12.6 along a and 83.9 along c, with a harmonic mean of 17.1."]}, "run_times": {"this_property": ["r²SCAN single point with band energies, 3 runs (4 atoms, 704 k-points): from 15 s (bands at 203 k-points) to 24 s (bands at 320 k-points) on 4 vCPUs (Intel Xeon), summing to 57 s.", "BoltzTraP2, band interpolation and Boltzmann transport, 2 runs (4 atoms, 2 bands): 6 s (203 irreducible k-points) and 6 s (516 irreducible k-points) on 4 vCPUs (AMD EPYC).", "Together these used 4.6 vCPU-minutes."]}}